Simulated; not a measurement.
{"formula": "ZnIn1.5Al0.5Te4", "space_group": "I-4", "property": "random alloy", "of": {"alloy": "Zn(In1-xAlx)2Te4", "x": 0.25}, "method": {"name": "r²SCAN+rVV10 on a special quasirandom cell of 84 atoms, at 0 K and without the entropy of mixing; the gap is HSE06's without spin–orbit coupling, self-consistent on one k-point, plus what a dense mesh adds in the end members, and with degenerate band edges averaged", "program": "The DFT code, and icet 4.0 for the arrangement", "known_error": "In our tests on 150 semiconductors to which it gave 1 to 4 eV, HSE06 missed the measured gap by 0.3 eV on average, and was up to about 1 eV too narrow in ionic ones; in 15 alloys, mostly of tetrahedral semiconductors, its bowing was 0.2 eV off on average."}, "notes": ["The gap with spin–orbit coupling is HSE06's, less the 0.27 eV that the coupling takes from the end members' gaps in r²SCAN+rVV10, in proportion.", "The distances are means over each shared site's 4 nearest atoms.", "Al is spread evenly over 2 kinds of site, though real atoms may prefer one.", "The formation energy is relative to hcp Zn, fcc In, fcc Al and trigonal Te.", "Coordinates of k are in the reciprocal axes of the conventional cell."], "structure": {"cell": {"a": 6.11, "c": 12.245}, "sites": [["Zn", "2a", 0, 0, 0], [{"In": 0.75, "Al": 0.25}, "2b", 0, 0, 0.5], [{"In": 0.75, "Al": 0.25}, "2c", 0, 0.5, 0.25], ["Te", "8g", 0.2194, 0.265, 0.8676]], "relaxed_in": "r²SCAN+rVV10", "starting_structure": "one between the relaxed ZnIn2Te4 and ZnAl2Te4, both begun in the structure of ZnIn2Te4, which is a calculated one from the Materials Project"}, "values": {"band_gap_eV": 1.9, "band_gap_with_spin_orbit_eV": 1.63, "gap_type": "direct", "valence_top_at": "Γ", "conduction_bottom_at": "Γ", "gaps_to_the_conduction_edge_at_other_points_eV": {"zone-boundary point k = (0, 0, 1)": 2.07, "zone-boundary point k = (0.5, 0.5, 0)": 2.09}, "bowing_at_this_x_eV": 0.22, "end_members_gaps_in_this_structure_eV": {"ZnIn2Te4": 1.73, "ZnAl2Te4": 2.45}, "mixing_energy_meV_per_atom": 2.0, "interaction_parameter_eV_per_shared_site": 0.038, "formation_energy_eV_per_atom": -0.491, "density_g_per_cm3": 5.53, "volume_Å3_per_atom": 32.65, "volume_above_vegards_law_percent": 0.0, "mean_nearest_neighbour_distances_Å": {"In–Te": 2.8, "Al–Te": 2.64}}, "ground_state": {"method": "r²SCAN+rVV10", "program": "dft", "energy_above_hull_meV_per_atom": 2}, "notes_on_the_results": {"notes": ["The bowing is of the gap at Γ, which is 1.73 eV in ZnIn2Te4 and 2.57 in ZnAl2Te4.", "The structure is the supercell's average, in ZnIn2Te4's symmetry, and the atoms lie up to 0.19 Å from its sites. A learned potential took the relaxation's first steps, and DFT finished it."]}, "run_times": {"this_property": ["r²SCAN+rVV10 single point, 3 runs (7 atoms): from 5 s (32 k-points) to 29 s (36 k-points, spin-polarised) on 4 vCPUs, summing to 58 s.", "r²SCAN+rVV10 relaxation (7 atoms, 36 k-points, 5 steps): 15 s on 4 vCPUs (Intel Xeon 6975P-C).", "r²SCAN+rVV10 single point with band energies, 2 runs (7 atoms, 36 k-points): 7 s (bands at 18 k-points) and 12 s (bands at 62 k-points) on 4 vCPUs.", "r²SCAN+rVV10+SOC single point with band energies, 2 runs (7 atoms, 32 k-points): 29 s (with a search for the band edges over many further k-points) and 34 s (bands at 8 k-points) on 4 vCPUs (Intel Xeon).", "The learned potential PET-MAD, first guess at the structure, which DFT may not use (7 atoms): 20 s on 4 vCPUs (AMD EPYC).", "r²SCAN+rVV10 single point, 5 runs (7 atoms): from 13 s (200 k-points) to 31 s (96 k-points) on 4 vCPUs (Intel Xeon), summing to 1.7 min.", "r²SCAN+rVV10 relaxation, 2 runs (7 atoms, 5 steps): 14 s (4×4×4 k-mesh) and 18 s (32 k-points) on 4 vCPUs (Intel Xeon).", "r²SCAN+rVV10 relaxation (84 atoms, 2×2×2 k-mesh, 4 steps): 2.8 min on 16 vCPUs (Intel Xeon).", "r²SCAN+rVV10 single point with band energies, 4 runs (7 atoms): from 12 s (12 k-points, bands at 3 k-points) to 18 s (4×4×4 k-mesh, bands at 62 k-points) on 4 vCPUs (Intel Xeon), summing to 57 s.", "r²SCAN+rVV10 single point with band energies (84 atoms, 1 k-point, bands at 4 k-points): 62 s on 16 vCPUs (Intel Xeon).", "The learned potential PET-MAD, relaxations of the shaken end members, with the choice of their supercell (84 atoms): 32 s on 4 vCPUs (Intel Xeon).", "HSE06 single point with band energies, 4 runs (7 atoms, bands at 3 k-points): from 27 s to 41 s (both of those: 12 k-points) on 16 vCPUs (Intel Xeon), summing to 2.4 min.", "icet and the learned potential PET-MAD, search for a special quasirandom structure, and its relaxation to start DFT from (84 atoms): 25 s on 4 vCPUs (AMD EPYC).", "r²SCAN+rVV10+SOC single point with band energies, 2 runs (7 atoms, 12 k-points, bands at 3 k-points): 28 to 36 s each on 4 vCPUs (Intel Xeon).", "HSE06 single point with unfolded bands (84 atoms, 1 k-point, bands at 3 k-points): 68 min on 32 vCPUs (Intel Xeon).", "Together these used 38 vCPU-hours.", "Of these, the runs added for a random alloy's supercell (methods run: r²SCAN+rVV10, a learned potential, HSE06, r²SCAN+rVV10+SOC) used 38 vCPU-hours.", "A calculation may also rest on runs that weren't added for it.", "Its runs, timed or not, include those on its pure end members."]}}